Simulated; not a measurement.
{"formula": "Rb3SrMg2F9", "space_group": "P-3m1", "property": "relaxed structure and formation energy", "method": {"name": "r²SCAN", "program": "dft", "known_error": "On oxides and halides in our tests, it missed measured formation enthalpies by 0.07 eV per atom and volumes by 1% on average. Its competing phases and elements may have used any of our builds. Put on one zero, their energies agreed within 0.13 meV per atom in nine of ten, but about one magnetic run in fifty ended in another state."}, "notes": ["A learned potential took the relaxation's first steps, and DFT finished it. No distortion of lower symmetry was looked for, except any that an order of spins or orbitals brings, so the crystal may be unstable against one.", "The hull is built from a list of measured and predicted phases of these elements, in the same method. Most of those were relaxed by a learned potential and then loosely by DFT, which in a few left the potential's cell as it was.", "A label such as Rb1 counts that element's sites, in the structure's order.", "The formation energy is relative to bcc Rb, fcc Sr (ferromagnetic in r²SCAN, unlike the real metal; the moments lower that metal by about 8 meV per Sr atom), hcp Mg and F₂ molecules.", "Our list of phases has no other structure of this formula, so none was compared.", "The gap of a halide in r²SCAN is typically 25 to 35% too narrow, by our tests."], "structure": {"cell": {"a": 5.988, "c": 7.463}, "sites": [["Rb", "1a", 0, 0, 0], ["Rb", "2d", "1/3", "2/3", 0.3224], ["Sr", "1b", 0, 0, 0.5], ["Mg", "2d", "1/3", "2/3", 0.8506], ["F", "3e", 0.5, 0, 0], ["F", "6i", 0.1799, 0.8201, 0.6928]], "relaxed_in": "r²SCAN", "before_relaxation": {"source": "a calculated one from the Alexandria database", "space_group": "P-3m1", "cell": {"a": 6.087, "c": 7.576}, "sites": [["Rb", "1a", 0, 0, 0], ["Rb", "2d", "1/3", "2/3", 0.3202], ["Sr", "1b", 0, 0, 0.5], ["Mg", "2d", "1/3", "2/3", 0.848], ["F", "3e", 0.5, 0, 0], ["F", "6i", 0.1795, 0.8205, 0.6917]]}}, "values": {"formation_energy_eV_per_atom": -3.573, "energy_above_hull_meV_per_atom": 28, "cohesive_energy_eV_per_atom": 4.6, "band_gap_eV": 7.65, "gap_is_direct": false, "least_direct_gap_eV": 7.72, "density_g_per_cm3": 4.04, "volume_Å3_per_atom": 15.45, "magnetic_order": "none", "dimensions_of_bonding": 3, "is_polar": false, "nearest_neighbours_Å": {"Mg–F": 1.98, "Sr–F": 2.36, "Rb–F": 2.96}, "neighbours": {"Rb1": "12 F (6 at 2.96 and 6 at 2.99 Å) [RbF₁₂ cuboctahedron]", "Rb2": "12 F (3 at 2.96, 6 at 3.00 and 3 at 3.19 Å) [RbF₁₂ cuboctahedron]", "Sr": "6 F at 2.36 Å [SrF₆ octahedron, angles 87 to 93°]", "Mg": "6 F (3 at 1.98 and 3 at 2.06 Å) [MgF₆ octahedron]", "F1": "2 Mg at 2.06 Å (180° apart) and 4 Rb (2 at 2.96 and 2 at 2.99 Å)", "F2": "1 Mg at 1.98 Å, 1 Sr at 2.36 Å and 4 Rb (1 at 2.96, 2 at 3.00 and 1 at 3.19 Å)"}, "shortest_distances_of_other_pairs_Å": {"Rb–Mg": 3.52, "Rb–Sr": 3.7}, "lowest_mixture_of_other_formulas": [{"formula": "Rb3Mg2F7", "space_group": "I4/mmm", "share_of_atoms": 0.8, "formation_energy_eV_per_atom": -3.44, "structure_is_from": "Alexandria"}, {"formula": "SrF2", "space_group": "Fm-3m", "share_of_atoms": 0.2, "formation_energy_eV_per_atom": -4.24, "structure_is_from": "the Materials Project"}], "energy_above_that_mixture_meV_per_atom": 28}, "notes_on_the_results": {"notes": ["Through its 6 F, Sr shares corners with 6 Mg. Through its 6 F, Mg shares corners with 3 Sr and 3 Mg (Mg–F–Mg 180°). That count leaves out Rb.", "No moments survive from a start with parallel spins.", "The band gap is indirect, from A to Γ. The least direct gap lies at Γ."]}, "run_times": {"relaxation_and_ground_state": ["The learned potential PET-MAD, first guess at the structure, which DFT may not use (15 atoms): 14 s on 4 vCPUs (AMD EPYC).", "r²SCAN single point, 2 runs (15 atoms): 13 s (240 k-points) and 16 s (36 k-points, spin-polarised) on 4 vCPUs (Intel Xeon).", "r²SCAN relaxation (15 atoms, 36 k-points, 4 steps): 15 s on 4 vCPUs (Intel Xeon).", "r²SCAN single point with band energies, 2 runs (15 atoms, 36 k-points): 9 s (bands at 6 k-points) and 14 s (bands at 39 k-points) on 4 vCPUs (Intel Xeon).", "Together these used 5.4 vCPU-minutes."]}}